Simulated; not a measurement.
{"material": "amorphous ZrO₂", "defect": "interstitial Ti", "method": "These results are calculated by density functional theory, in the hybrid HSE06 unless a key names another functional. The film is modelled by 6 periodic cells, with no surface, which were chosen from 12 for a low energy and a wide gap. First the learned potential PET-MAD-S 1.6 quenched them from the melt at about 70 K/ps, with springs to keep hot anions from pairing. r²SCAN then aged each by keeping whichever of over 100 local disturbances lowered it, and r²SCAN+rVV10 relaxed it to zero stress. Plain r²SCAN then relaxed its atoms once more. Each site is a random hollow of a cell. The film only relaxes about the defect, and isn't melted or annealed with it, so an impurity that was there during growth may be bonded otherwise. The search can move the defect by a bond or more, and to another place at each charge. Our plane-wave PAW DFT code relaxed each charge at fixed volume and spin, first in r²SCAN (500 eV) from distorted starts and from the neighbouring charges' structures, and then in HSE06 (450 eV) from the best of those, at Γ. Spin–orbit coupling and zero-point motion are left out. Charged cells have Kumagai and Oba's correction, and vertical levels that of Gake et al., both in our own code, with the film's dielectric constants from perturbation theory in r²SCAN, at Γ in one to three of its cells.", "known_error": "In our tests, mostly on vacancies, H and main-group guests in oxides and nitrides, a site's thermodynamic level in HSE06 moved by 0.05 eV in VASP at the same structures (root mean square), by 0.2 in a cell four times as large, and by 0.2 with 60% more starts, which moved a mean of six sites by 0.1. Most hardly moved, and a few by 1 eV or more. Those starts moved HSE06's vertical levels by 0.4 eV, and formation energies in both HSE06 and r²SCAN by 0.2, apart from two sites in Si₃N₄. Where we compared them, HSE06's gaps of such cells lay from about 1.5 eV under measured ones (SiO₂ and AlN) to about 1 over (Nb₂O₅), so whether a level near an edge is in a real film's gap isn't settled.", "check_against_measurements": "In HSE06, eleven vertical levels in amorphous oxides were 0.9 eV from measured absorption, photoemission and detrapping energies (root mean square), which misses our bar of 0.6, though an absorption also has the attraction that these leave out. The error in a change was 1.2 eV, against 2.1 for predicting none. HSE06's thermodynamic levels in two silicate glasses failed against redox potentials in melts: under 80% of pairs were in order, and changes were worse than predicting none. A melt compensates each charge and these cells don't, and the errors follow the defect's charge, by about 1 eV for each unit.", "definitions": "A level is the Fermi level at which two relaxed charges are equal in energy, whatever barrier lies between them. A vertical level keeps the atoms of its first charge, and has no attraction between electron and hole. Each method's edges are its own highest filled and lowest empty levels of the same cell with nothing added. They can be tail states, and they and the film's own traps can lie on the miscoordinated atoms that a fast quench leaves. U is the level at which a charge gains an electron less that at which it loses one. It is given only at sites where every carrier is on or beside the defect, and the spin on the Ti changes in both steps with no bond between anions made or broken, so its mean needn't be the difference of the mean levels. A carrier counts as spread if under about half of it lies in a sphere of 15 atoms' volume. So small a cell can't hold a shallow, hydrogen-like state. A state with no unpaired electron is spin-restricted. Each method has its own state of each charge, which is the lowest that it found, except that one with a spread carrier has to be 0.7 eV lower to count, and one with a carrier trapped elsewhere 0.5 eV. Charges that weren't tried can be lower, as the film itself can trap further carriers. A bond is any contact within 0.45 Å of the covalent radii's sum that no third atom bridges at over 80°. Formation energies have the Fermi level at the method's own valence edge, and exchange atoms with ω-Ti. They leave out what the glass itself gained, where undoing the defect shows a gain. If the Ti held all the change, its formal valence would be the charge. An atom's spin or share is that in its Voronoi cell.", "charges_tried": ["+4", "+3", "+2", "+1", "0"], "site": "3 of 6", "place_angstrom": [4.39, 6.5, 8.42], "the_host_cells_atoms_by_number_of_bonds_in_r2scan": {"O": {"2": 2, "3": 44, "4": 26}, "Zr": {"5": 1, "6": 14, "7": 17, "8": 4}}, "structure_before_relaxing_made_from_the_r2scan_host": {"lattice_angstrom": [[10.934, -0.122, 0.162], [-0.114, 11.28, 0.072], [0.161, 0.07, 10.862]], "positions_angstrom": {"O1": [3.13, 9.31, 3.2], "O2": [2.6, 5.38, 9.8], "O3": [5.47, 4.79, 5.38], "O4": [10.8, 6.61, 10.31], "O5": [4.55, 7.03, 3.26], "O6": [2.62, 10.76, 8.12], "O7": [4.6, 0.75, 9.43], "O8": [3.43, 4.46, 2.07], "O9": [6.38, 7.21, 7.99], "O10": [10.29, 1.44, 11.53], "O11": [7.09, 6.42, 3.68], "O12": [6.81, 1.28, 4.74], "O13": [9.45, -0.11, 6.65], "O14": [0.7, 9.49, 3.93], "O15": [7.52, 9.7, 7.96], "O16": [8.4, 7.69, 9.93], "O17": [2.09, 2.19, 8.44], "O18": [2.09, 0.56, 2.9], "O19": [9.95, 2.79, 7.47], "O20": [8.09, 10.7, 4.19], "O21": [4.83, 9.09, 8.9], "O22": [7.8, 10.85, 10.19], "O23": [1.36, 7.56, 6.01], "O24": [4.35, 2.72, 0.36], "O25": [3.5, 4.63, 7.32], "O26": [9.49, 7.07, 3.08], "O27": [10.01, 9.75, 10.71], "O28": [7.24, 2.45, 10.12], "O29": [2.85, 8.97, 0.73], "O30": [9.56, 6.37, 6.43], "O31": [8.59, 5.69, 1.14], "O32": [11.3, 3.45, 9.98], "O33": [6.01, 9.33, 2.89], "O34": [0.92, 5.54, 1.14], "O35": [10.4, 11.09, 2.65], "O36": [4.42, 11.37, 4.52], "O37": [10.81, 5.21, 4.39], "O38": [1.76, 3.09, 3.58], "O39": [4.76, 0.81, 1.92], "O40": [8.69, 3.93, 5.16], "O41": [4.44, 7.04, 6.27], "O42": [0.84, 10.7, 6.16], "O43": [-0.87, 3.77, 2.12], "O44": [10.79, 1.36, 4.8], "O45": [3.03, 5.32, 4.55], "O46": [4.48, 3.01, 3.83], "O47": [6.97, 3.86, 3.37], "O48": [7.43, 1.69, 7.17], "O49": [7.08, 4.29, 7.31], "O50": [3.61, 6.7, 0.73], "O51": [1.58, 7.08, 3.39], "O52": [0.49, 8.33, 1.2], "O53": [8.52, -2.15, 1.88], "O54": [2.6, 1.38, 5.91], "O55": [9.32, 8.7, 5.12], "O56": [7.27, 0.68, 1.59], "O57": [3.28, 9.25, 5.98], "O58": [-0.09, 0.63, 8.6], "O59": [2.0, -0.06, 10.96], "O60": [5.85, 5.12, 1.22], "O61": [8.75, 4.98, 9.45], "O62": [4.89, 2.57, 6.55], "O63": [2.16, 8.43, 9.18], "O64": [5.61, 5.13, 9.49], "O65": [1.75, 2.48, 11.95], "O66": [5.15, 10.12, 0.27], "O67": [11.18, 5.35, 8.0], "O68": [6.61, 9.12, 5.47], "O69": [5.36, 10.92, 7.0], "O70": [6.27, 7.72, 11.27], "O71": [10.48, 8.63, 8.12], "O72": [1.26, 3.57, 6.27], "Zr73": [6.75, 3.14, 5.47], "Zr74": [9.7, 6.71, 8.46], "Zr75": [10.09, 10.6, 4.74], "Zr76": [8.11, 3.04, 8.47], "Zr77": [9.52, 7.8, 0.93], "Zr78": [0.22, 1.96, 2.57], "Zr79": [1.01, 1.56, 10.16], "Zr80": [1.61, 5.07, 3.0], "Zr81": [6.15, 0.06, 3.25], "Zr82": [8.96, -0.27, 1.03], "Zr83": [0.53, 1.47, 6.7], "Zr84": [10.26, 4.59, 0.39], "Zr85": [1.49, 9.95, 1.99], "Zr86": [1.77, 4.26, 8.33], "Zr87": [3.31, 3.48, 5.48], "Zr88": [4.24, 4.82, 10.97], "Zr89": [5.41, 5.53, 7.36], "Zr90": [6.99, 5.89, -0.26], "Zr91": [7.69, 8.39, 3.82], "Zr92": [8.64, 5.02, 3.35], "Zr93": [4.13, 0.97, 7.46], "Zr94": [3.44, 10.21, 9.93], "Zr95": [5.26, 5.06, 3.3], "Zr96": [5.36, 8.72, 6.94], "Zr97": [4.59, 8.38, 1.72], "Zr98": [3.38, 2.28, 2.22], "Zr99": [1.96, 7.23, 10.82], "Zr100": [10.34, 4.45, 6.24], "Zr101": [7.32, 11.15, 6.26], "Zr102": [2.62, 10.86, 4.73], "Zr103": [10.79, 7.36, 4.73], "Zr104": [9.37, 10.25, 8.75], "Zr105": [3.12, 7.51, 4.69], "Zr106": [1.57, 9.12, 7.35], "Zr107": [6.62, 9.15, 9.83], "Zr108": [5.93, 1.19, 10.98], "Ti109": [4.39, 6.5, 8.42]}}, "gap_in_hse06_ev": 5.15, "gap_in_r2scan_ev": 3.99, "levels": [{"charges": "+4/+3", "above_valence_edge_in_hse06_ev": 2.63, "below_conduction_edge_in_hse06_ev": 2.52, "above_valence_edge_in_r2scan_ev": 2.16}, {"charges": "+3/+2", "above_valence_edge_in_hse06_ev": 3.76, "below_conduction_edge_in_hse06_ev": 1.39, "above_valence_edge_in_r2scan_ev": 2.82}, {"charges": "+2/+1", "above_valence_edge_in_hse06_ev": 4.23, "below_conduction_edge_in_hse06_ev": 0.91, "above_valence_edge_in_r2scan_ev": 3.36}, {"charges": "+1/0", "above_valence_edge_in_hse06_ev": 4.41, "below_conduction_edge_in_hse06_ev": 0.74, "above_valence_edge_in_r2scan_ev": 3.56}], "vertical_levels": [{"from_charge": "+4", "to_charge": "+3", "above_valence_edge_in_hse06_ev": 3.67, "below_conduction_edge_in_hse06_ev": 1.48}, {"from_charge": "+3", "to_charge": "+4", "above_valence_edge_in_hse06_ev": 1.38, "below_conduction_edge_in_hse06_ev": 3.77}, {"from_charge": "+3", "to_charge": "+2", "above_valence_edge_in_hse06_ev": 4.49, "below_conduction_edge_in_hse06_ev": 0.65}, {"from_charge": "+2", "to_charge": "+3", "above_valence_edge_in_hse06_ev": 2.29, "below_conduction_edge_in_hse06_ev": 2.86}, {"from_charge": "+1", "to_charge": "+2", "above_valence_edge_in_hse06_ev": 3.04, "below_conduction_edge_in_hse06_ev": 2.1}, {"from_charge": "0", "to_charge": "+1", "above_valence_edge_in_hse06_ev": 3.68, "below_conduction_edge_in_hse06_ev": 1.47}], "u_by_charge_in_hse06_ev": {"+3": 1.13, "+2": 0.48, "+1": 0.17}, "states_in_hse06": [{"charge": "+4", "unpaired_electrons": 0, "lowest_of_the_charges_tried_at_fermi_levels": "below 2.63 eV", "formation_energy_in_r2scan_ev": -10.28, "correction_included_in_hse06_ev": 1.87, "bonds_of_the_added_Ti": "O at 1.86, O at 1.95, O at 1.99, O at 2.00, O at 2.02, O at 2.05 Å", "unpaired_electrons_tried_in_either_method": [0], "starts": {"HSE06": 1, "r²SCAN": 10}, "largest_force_ev_per_angstrom": 0.018, "relaxed_positions_of_atoms_that_moved_over_0.15_angstrom": {"O2": [2.66, 5.59, 9.56], "O3": [5.57, 4.92, 5.39], "O5": [4.47, 7.05, 3.14], "O6": [3.08, 10.43, 7.94], "O7": [4.49, 0.74, 9.53], "O9": [7.45, 6.19, 8.17], "O10": [10.0, 0.96, 10.41], "O12": [6.99, 1.21, 5.11], "O13": [9.65, -0.24, 6.52], "O14": [0.39, 9.44, 3.63], "O15": [7.77, 9.53, 8.19], "O16": [8.37, 7.45, 10.03], "O19": [10.09, 2.68, 7.44], "O21": [5.02, 8.73, 9.09], "O22": [7.37, 11.1, 10.44], "O23": [1.29, 7.7, 5.9], "O24": [4.17, 2.7, 0.38], "O27": [9.28, 9.61, 10.59], "O28": [6.92, 2.59, 10.13], "O32": [11.52, 3.43, 10.03], "O33": [5.94, 9.41, 3.0], "O35": [10.3, 11.4, 2.45], "O36": [4.59, 11.3, 4.83], "O39": [4.8, 0.87, 2.07], "O41": [4.61, 7.04, 7.31], "O42": [1.03, 10.63, 5.89], "O48": [8.14, 0.87, 8.06], "O49": [7.17, 3.65, 7.28], "O50": [3.73, 6.88, 0.2], "O51": [1.48, 7.13, 3.27], "O52": [0.28, 8.54, 0.99], "O53": [8.52, -2.06, 2.02], "O56": [7.3, 0.83, 1.8], "O57": [3.35, 9.07, 5.82], "O58": [0.53, 0.21, 8.29], "O59": [2.0, -0.15, 10.82], "O60": [5.77, 5.07, 1.09], "O61": [8.85, 4.55, 9.75], "O63": [2.41, 8.18, 9.07], "O64": [5.32, 5.5, 9.4], "O65": [1.64, 2.28, 11.95], "O67": [11.03, 5.3, 8.0], "O68": [6.5, 9.05, 5.75], "O69": [5.58, 11.06, 7.34], "O70": [6.44, 7.75, 11.44], "Zr73": [6.73, 3.14, 5.23], "Zr74": [9.57, 6.8, 8.34], "Zr76": [8.26, 2.73, 8.67], "Zr77": [9.31, 7.77, 0.97], "Zr78": [0.26, 2.09, 2.7], "Zr79": [1.07, 1.51, 10.03], "Zr81": [6.22, 0.11, 3.43], "Zr82": [8.82, -0.21, 1.05], "Zr83": [0.62, 1.43, 6.57], "Zr89": [5.85, 5.29, 7.36], "Zr90": [7.09, 5.73, -0.4], "Zr96": [4.98, 9.16, 6.98], "Zr99": [1.71, 7.3, 10.91], "Zr101": [7.48, 10.9, 6.46], "Zr104": [9.41, 10.71, 8.83], "Zr105": [2.99, 7.53, 4.48], "Zr106": [1.4, 9.2, 7.28], "Zr107": [6.92, 9.2, 10.02], "Ti109": [3.97, 7.01, 9.07]}}, {"charge": "+3", "unpaired_electrons": 1, "carriers": "on or beside the defect", "lowest_of_the_charges_tried_at_fermi_levels": "above 2.63 eV and below 3.76 eV", "formation_energy_in_r2scan_ev": -8.12, "correction_included_in_hse06_ev": 1.18, "bonds_of_the_added_Ti": "O at 2.00, O at 2.02, O at 2.07, O at 2.11, O at 2.12, O at 2.17 Å", "atoms_with_most_spin": [{"atom": "Ti109", "spin": 0.87}], "other_minima": [{"uncorrected_energy_over_this_in_hse06_ev": 0.08, "unpaired_electrons": 1}], "unpaired_electrons_tried_in_either_method": [1], "starts": {"HSE06": 2, "r²SCAN": 14}, "largest_force_ev_per_angstrom": 0.041, "relaxed_positions_of_atoms_that_moved_over_0.15_angstrom": {"O2": [2.65, 5.57, 9.58], "O6": [3.09, 10.46, 7.9], "O7": [4.48, 0.72, 9.53], "O9": [7.48, 6.21, 8.18], "O10": [10.0, 0.98, 10.42], "O12": [6.98, 1.2, 5.11], "O13": [9.66, -0.23, 6.52], "O14": [0.41, 9.44, 3.64], "O15": [7.79, 9.52, 8.18], "O16": [8.37, 7.47, 10.05], "O19": [10.1, 2.68, 7.44], "O21": [5.02, 8.76, 9.03], "O22": [7.38, 11.06, 10.44], "O23": [1.3, 7.67, 5.92], "O24": [4.18, 2.68, 0.39], "O27": [9.39, 9.62, 10.6], "O28": [6.92, 2.54, 10.13], "O32": [11.52, 3.43, 10.03], "O35": [10.31, 11.39, 2.45], "O36": [4.59, 11.26, 4.85], "O39": [4.79, 0.85, 2.08], "O41": [4.75, 7.09, 7.16], "O42": [1.03, 10.64, 5.9], "O48": [8.16, 0.86, 8.07], "O49": [7.21, 3.66, 7.28], "O50": [3.69, 6.82, 0.3], "O52": [0.31, 8.51, 1.02], "O56": [7.29, 0.8, 1.79], "O57": [3.31, 9.08, 5.82], "O58": [0.53, 0.22, 8.3], "O59": [2.0, -0.15, 10.82], "O61": [8.84, 4.53, 9.77], "O63": [2.33, 8.28, 9.08], "O64": [5.37, 5.42, 9.4], "O65": [1.63, 2.28, 11.95], "O66": [5.02, 10.04, 0.32], "O67": [11.02, 5.29, 8.0], "O68": [6.53, 9.1, 5.71], "O69": [5.61, 11.08, 7.35], "O70": [6.39, 7.72, 11.4], "Zr73": [6.75, 3.13, 5.25], "Zr74": [9.57, 6.81, 8.34], "Zr76": [8.26, 2.73, 8.68], "Zr77": [9.35, 7.77, 0.97], "Zr78": [0.25, 2.09, 2.7], "Zr79": [1.07, 1.51, 10.03], "Zr81": [6.21, 0.08, 3.44], "Zr83": [0.63, 1.43, 6.58], "Zr89": [5.86, 5.34, 7.36], "Zr90": [7.09, 5.74, -0.4], "Zr96": [4.98, 9.17, 6.94], "Zr99": [1.76, 7.3, 10.89], "Zr101": [7.49, 10.91, 6.46], "Zr104": [9.42, 10.7, 8.84], "Zr105": [3.01, 7.51, 4.5], "Zr106": [1.41, 9.18, 7.3], "Zr107": [6.88, 9.18, 9.99], "Ti109": [3.99, 6.96, 9.0]}}, {"charge": "+2", "unpaired_electrons": 2, "carriers": "on or beside the defect", "lowest_of_the_charges_tried_at_fermi_levels": "above 3.76 eV and below 4.23 eV", "formation_energy_in_r2scan_ev": -5.31, "correction_included_in_hse06_ev": 0.73, "bonds_of_the_added_Ti": "O at 2.06, O at 2.16, O at 2.17, O at 2.18, O at 2.21, O at 2.23, O at 2.69 Å", "atoms_with_most_spin": [{"atom": "Ti109", "spin": 1.47}, {"atom": "Zr89", "spin": 0.11, "from_the_added_atom_angstrom": 2.8, "bonds": "O at 2.04, O at 2.07, O at 2.08, O at 2.12, O at 2.19, O at 2.20 Å"}], "other_minima": [{"uncorrected_energy_over_this_in_hse06_ev": 0.34, "unpaired_electrons": 0}], "unpaired_electrons_tried_in_either_method": [0, 2], "starts": {"HSE06": 2, "r²SCAN": 21}, "largest_force_ev_per_angstrom": 0.008, "relaxed_positions_of_atoms_that_moved_over_0.15_angstrom": {"O2": [2.68, 5.58, 9.65], "O7": [4.74, 0.72, 9.5], "O9": [6.11, 7.31, 8.08], "O10": [10.43, 1.39, 11.48], "O14": [0.55, 9.47, 3.85], "O15": [7.43, 9.84, 8.16], "O16": [8.23, 7.06, 9.66], "O17": [2.36, 2.23, 8.5], "O22": [8.36, 12.09, 9.72], "O24": [4.19, 2.76, 0.34], "O27": [8.9, 9.55, 10.51], "O28": [6.91, 3.1, 10.24], "O32": [11.6, 3.47, 10.04], "O34": [1.08, 5.56, 1.12], "O35": [10.27, 11.17, 2.64], "O36": [4.42, 11.44, 4.36], "O41": [4.3, 7.05, 6.4], "O43": [-0.71, 3.8, 2.16], "O49": [7.14, 4.2, 7.51], "O50": [3.76, 6.87, 0.37], "O52": [0.21, 8.58, 1.0], "O53": [8.62, -2.05, 2.03], "O56": [7.28, 0.69, 1.44], "O58": [0.17, 0.59, 8.53], "O60": [5.78, 4.97, 1.23], "O61": [9.01, 4.46, 9.73], "O63": [2.27, 8.25, 9.16], "O64": [5.42, 5.36, 9.49], "O66": [5.27, 9.81, 0.18], "O70": [6.66, 7.61, 11.51], "O71": [10.53, 8.75, 8.26], "Zr74": [9.87, 6.84, 8.46], "Zr76": [8.25, 2.7, 8.65], "Zr77": [9.18, 7.7, 0.99], "Zr79": [1.17, 1.57, 10.14], "Zr90": [7.11, 5.24, -0.29], "Zr94": [3.55, 10.23, 10.06], "Zr96": [5.19, 8.85, 6.86], "Zr97": [4.78, 8.33, 1.64], "Zr99": [1.78, 7.35, 10.95], "Zr104": [9.29, 10.55, 8.66], "Zr107": [6.69, 8.65, 9.71], "Zr108": [5.92, 1.5, 10.95], "Ti109": [4.14, 7.07, 9.08]}}, {"charge": "+1", "unpaired_electrons": 1, "carriers": "on or beside the defect", "lowest_of_the_charges_tried_at_fermi_levels": "above 4.23 eV and below 4.41 eV", "formation_energy_in_r2scan_ev": -1.95, "correction_included_in_hse06_ev": 0.3, "bonds_of_the_added_Ti": "O at 2.01, O at 2.10, O at 2.15, O at 2.17, O at 2.23, O at 2.30 Å", "atoms_with_most_spin": [{"atom": "Ti109", "spin": 0.88}], "other_minima": [{"uncorrected_energy_over_this_in_hse06_ev": 0.09, "unpaired_electrons": 3}, {"uncorrected_energy_over_this_in_hse06_ev": 0.12, "unpaired_electrons": 1}], "unpaired_electrons_tried_in_either_method": [1, 3], "starts": {"HSE06": 5, "r²SCAN": 19}, "largest_force_ev_per_angstrom": 0.044, "relaxed_positions_of_atoms_that_moved_over_0.15_angstrom": {"O1": [2.96, 9.31, 3.41], "O2": [2.73, 5.55, 9.66], "O4": [10.71, 6.62, 10.44], "O6": [2.69, 10.74, 8.28], "O7": [4.79, 0.7, 9.51], "O9": [6.06, 7.31, 8.04], "O10": [10.47, 1.38, 11.47], "O14": [0.48, 9.43, 3.8], "O15": [7.47, 9.86, 8.12], "O16": [8.2, 7.01, 9.57], "O17": [2.48, 2.29, 8.6], "O22": [8.33, 12.11, 9.71], "O23": [1.32, 7.7, 5.97], "O27": [9.0, 9.58, 10.52], "O28": [6.93, 3.11, 10.26], "O29": [2.92, 8.96, 0.88], "O31": [8.6, 5.49, 1.19], "O32": [11.59, 3.45, 10.03], "O34": [1.07, 5.53, 1.1], "O35": [10.29, 11.2, 2.65], "O36": [4.41, 11.47, 4.34], "O39": [4.83, 0.81, 1.78], "O43": [-0.68, 3.79, 2.16], "O49": [7.09, 4.22, 7.52], "O50": [3.69, 6.77, 0.47], "O52": [0.27, 8.59, 1.01], "O53": [8.73, -2.01, 2.09], "O58": [0.18, 0.63, 8.52], "O61": [9.02, 4.45, 9.7], "O63": [2.35, 8.25, 9.22], "O64": [5.42, 5.35, 9.49], "O66": [5.4, 9.85, 0.16], "O70": [7.07, 7.72, 11.66], "O71": [10.56, 8.76, 8.27], "Zr74": [9.89, 6.85, 8.46], "Zr76": [8.23, 2.72, 8.64], "Zr77": [9.11, 7.69, 1.01], "Zr79": [1.22, 1.56, 10.13], "Zr90": [7.11, 5.22, -0.32], "Zr93": [4.08, 1.07, 7.58], "Zr94": [3.6, 10.21, 10.09], "Zr96": [5.2, 8.84, 6.81], "Zr97": [4.98, 8.18, 1.46], "Zr99": [1.77, 7.35, 10.99], "Zr104": [9.29, 10.57, 8.67], "Zr107": [6.72, 8.65, 9.71], "Zr108": [5.99, 1.45, 10.95], "Ti109": [4.31, 7.19, 9.32]}}, {"charge": "0", "unpaired_electrons": 2, "carriers": "on or beside the defect", "lowest_of_the_charges_tried_at_fermi_levels": "above 4.41 eV", "formation_energy_in_r2scan_ev": 1.61, "bonds_of_the_added_Ti": "O at 2.06, O at 2.13, O at 2.17, O at 2.19, O at 2.31, O at 2.32 Å", "atoms_with_most_spin": [{"atom": "Ti109", "spin": 1.29}, {"atom": "Zr89", "spin": 0.13, "from_the_added_atom_angstrom": 2.9, "bonds": "O at 2.06, O at 2.07, O at 2.08, O at 2.11, O at 2.19, O at 2.23 Å"}], "other_minima": [{"uncorrected_energy_over_this_in_hse06_ev": -0.04, "unpaired_electrons": 4, "carriers": "some away from the defect"}, {"uncorrected_energy_over_this_in_hse06_ev": 0.04, "unpaired_electrons": 0}, {"uncorrected_energy_over_this_in_hse06_ev": 0.21, "unpaired_electrons": 0}], "unpaired_electrons_tried_in_either_method": [0, 2, 4], "starts": {"HSE06": 6, "r²SCAN": 23}, "largest_force_ev_per_angstrom": 0.039, "relaxed_positions_of_atoms_that_moved_over_0.15_angstrom": {"O1": [2.97, 9.31, 3.41], "O2": [2.72, 5.56, 9.65], "O4": [10.7, 6.63, 10.44], "O5": [4.51, 7.0, 3.1], "O6": [2.71, 10.74, 8.27], "O7": [4.8, 0.71, 9.51], "O9": [6.08, 7.33, 8.03], "O10": [10.48, 1.37, 11.48], "O14": [0.5, 9.44, 3.81], "O15": [7.5, 9.89, 8.12], "O16": [8.19, 7.03, 9.55], "O17": [2.5, 2.31, 8.61], "O22": [8.35, 12.12, 9.72], "O27": [9.01, 9.58, 10.52], "O28": [6.93, 3.1, 10.27], "O29": [2.93, 8.97, 0.89], "O31": [8.6, 5.49, 1.19], "O32": [11.57, 3.45, 10.02], "O35": [10.28, 11.2, 2.67], "O36": [4.4, 11.45, 4.36], "O41": [4.58, 7.06, 5.95], "O43": [-0.71, 3.77, 2.16], "O49": [7.07, 4.22, 7.51], "O50": [3.66, 6.75, 0.51], "O52": [0.28, 8.6, 1.02], "O53": [8.73, -2.01, 2.11], "O58": [0.2, 0.64, 8.52], "O61": [9.01, 4.48, 9.69], "O63": [2.29, 8.31, 9.25], "O64": [5.41, 5.34, 9.48], "O66": [5.43, 9.88, 0.19], "O70": [7.1, 7.72, 11.67], "O71": [10.56, 8.75, 8.26], "Zr74": [9.88, 6.85, 8.46], "Zr76": [8.21, 2.73, 8.64], "Zr77": [9.12, 7.69, 1.03], "Zr79": [1.23, 1.57, 10.14], "Zr90": [7.09, 5.27, -0.33], "Zr93": [4.09, 1.06, 7.59], "Zr94": [3.62, 10.18, 10.09], "Zr96": [5.17, 8.82, 6.83], "Zr97": [4.99, 8.17, 1.44], "Zr99": [1.79, 7.35, 11.0], "Zr104": [9.32, 10.57, 8.68], "Zr107": [6.74, 8.69, 9.73], "Zr108": [5.99, 1.44, 10.96], "Ti109": [4.32, 7.21, 9.34]}}]}